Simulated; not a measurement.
{"material": "amorphous SiO₂/largely crystalline HfO₂ with an oxide layer of 50% Ac and 50% Tl, at 3.6×10¹⁴ cations/cm²", "family": "thinner and thicker dipole layers between amorphous silica and largely crystalline hafnia", "design": {"dopant": "Ac", "codopant": "Tl", "share": 50, "cations": 4}, "added_cations_1e14_per_cm2": {"Ac": 1.81, "Tl": 1.81}, "method": "Learned potentials made this structure. NEP89 quenched the two films, and PET-MAD relaxed them, and then, with every mass set to 25 u, melted the middle of the stack at 5000 K, held it at 3200 K for 4.5 ps, cooled it to 1400 K in 9 ps and then to 100 K, and relaxed it. r²SCAN at 500 eV (PAW, Γ point, dipole correction) then relaxed it for up to 12 steps, towards 0.12 eV/Å. Atoms tagged 0 stayed where the potentials put them, and those tagged 2 moved as one body. The undoped stacks' and crystalline oxides' values were calculated beforehand in the DFT code, with the same PAW files. A threshold shift is the vacuum step of a blank, which is the same stack with a layer of HfO₂, less this stack's. The blank's layer has as many cations as this one. What HSE06 adds to the blank is taken from a blank with eight. No cell was tested for whether bonds still join the silica to the hafnia.", "check_against_measurements": "At this dose the method failed its check. With La, Al and Y, mean shifts from the blank were 0.165 V off, where predicting no shift gives 0.166, though the three came out in the measured order. From the stack with no layer, which wasn't the check's zero, they were 0.05 V off. The measured values were interpolated or scaled from other doses, and the other elements and quantities are unchecked at this one. No measured shift was compared for Ac. No measured shift was compared for Tl.", "limits": "There is no silicon channel, gate metal or fixed charge, and the layer was put at the interface by hand. The potentials have no explicit long-range electrostatics. PET-MAD's energies favour large dipoles more than r²SCAN's do, so it probably exaggerates differences between layers. The slab's free faces can set its gap. The melt's height is fixed by an assumed volume for each oxide, which the added thickness mostly repeats.", "note": "This is one small glass. Its step scatters from glass to glass by 0.6 to 1.2 V, depending on the layer, so only the mean of many is a prediction. A state's shares are as the DFT code divides it among the atoms, and another division would give other shares.", "zero_of_the_shifts": "The blank only adds HfO₂ to HfO₂, which should shift nothing, yet its vacuum step lies 0.21 ± 0.05 V from that of the stack with no layer, for an unknown cause. So the zero of these shifts is unsure by about that much, and those from the blank were mostly more negative than the measured ones.", "threshold_shift_of_all_cells_V": {"mean": -0.551, "standard_error": 0.073, "cells": 127, "mean_from_the_stack_with_no_layer": -0.332}, "r2SCAN": {"vacuum_step_hafnia_less_silica_eV": -0.663, "slab_gap_eV": 4.04, "highest_filled_state_shares": {"O": 0.78, "Si": 0.0, "Hf": 0.04, "Ac": 0.0, "Tl": 0.18}, "lowest_empty_state_shares": {"O": 0.39, "Si": 0.01, "Hf": 0.35, "Ac": 0.0, "Tl": 0.24}, "threshold_shift_V": -0.869, "largest_force_left_eV_per_angstrom": 0.096, "dopants": {"Ac": {"effective_coordination_number": 4.98, "oxygen_bond_angstrom": 2.474, "share_of_its_oxygens_on_Si": 0.44, "share_of_its_oxygens_on_Hf": 0.67}, "Tl": {"effective_coordination_number": 4.27, "oxygen_bond_angstrom": 2.662, "share_of_its_oxygens_on_Si": 0.43, "share_of_its_oxygens_on_Hf": 0.86}}, "Si_O_Si_bridges": 44, "oxygens_on_one_Si": 8, "O_O_bonds": 0}, "structure_from_the_learned_potentials": {"cell_angstrom": [10.5, 10.5, 28.0], "elements": "O O O O O O Si O Si Si Si O O O O O Si Si Si O O O O O O Si Si Si O O O Si O O O O Si O O O O Si O O O O Si Si O O Si Si O O Si O O O O O Si Si Si Si O O O Si O O O Si O O Hf O O Hf Hf Hf O O O Hf O O O O Hf O O O Hf O O Hf O O O O Hf O Hf O O Hf O O O O O O Hf Hf Hf O Hf Hf O O O Hf Hf O Hf O O O Hf O Hf O O O O O O O O Hf Hf O O Hf O O O Ac Tl Ac Tl O", "tags": "01000110010010111010110110011101111010000110111101110000110000011010101022221112112112212212212122211122122221112211111112221112121121212122221111111111", "positions_angstrom": [[2.609, 7.785, 8.301], [9.543, 1.102, 10.718], [5.663, 5.964, 8.518], [4.306, 8.141, 6.353], [8.296, 1.01, 6.19], [7.181, 5.883, 12.562], [7.933, 9.712, 11.262], [8.242, 5.737, 7.513], [5.286, 4.387, 8.452], [9.044, 2.652, 11.007], [10.488, 8.053, 6.467], [6.395, 3.799, 7.442], [5.142, 2.608, 12.482], [2.153, 3.563, 5.733], [5.382, 3.694, 9.928], [1.106, 9.74, 9.651], [1.027, 3.967, 12.037], [8.825, 5.439, 6.027], [1.261, 8.167, 9.16], [3.838, 4.085, 7.79], [5.28, 1.086, 10.43], [1.175, 5.495, 12.604], [0.274, 1.742, 6.023], [9.157, 9.442, 13.946], [5.01, 9.07, 13.267], [6.728, 1.001, 6.52], [0.624, 3.317, 6.267], [4.501, 7.607, 12.751], [7.58, 6.746, 9.918], [9.505, 9.298, 11.296], [6.477, 1.127, 8.148], [5.9, 0.143, 9.259], [2.031, 2.964, 12.731], [7.187, 9.829, 9.842], [7.45, 2.712, 11.214], [6.797, 8.0, 7.537], [0.575, 3.34, 9.344], [1.538, 8.068, 5.949], [9.853, 0.628, 8.217], [2.889, 5.972, 6.278], [6.051, 10.086, 6.096], [1.454, 6.996, 12.085], [1.213, 1.839, 9.587], [4.785, 4.361, 5.373], [7.393, 0.248, 12.365], [1.338, 4.239, 10.433], [5.826, 2.564, 11.031], [0.173, 0.587, 9.597], [9.567, 6.902, 5.729], [9.469, 3.412, 9.645], [6.596, 6.268, 14.071], [6.834, 6.927, 11.343], [9.976, 4.324, 5.697], [4.895, 9.647, 8.417], [7.15, 6.618, 8.33], [6.222, 2.207, 5.536], [0.376, 7.861, 12.936], [1.247, 7.253, 10.499], [7.487, 4.775, 5.264], [0.604, 3.731, 7.821], [3.409, 4.463, 6.256], [5.507, 8.925, 7.099], [6.265, 3.812, 5.822], [10.281, 9.388, 12.749], [2.911, 7.553, 12.531], [0.049, 7.833, 8.119], [5.216, 7.136, 11.331], [2.859, 7.511, 6.717], [7.356, 8.33, 11.976], [9.984, 9.557, 6.118], [6.913, 5.117, 15.138], [9.77, 0.587, 6.61], [8.842, 3.527, 20.722], [1.849, 8.778, 20.729], [7.092, 10.192, 21.208], [3.592, 1.132, 22.736], [10.405, 7.474, 18.406], [3.731, 0.52, 17.031], [1.721, 3.222, 18.678], [5.344, 2.279, 22.31], [3.577, 7.389, 18.926], [5.382, 9.798, 17.053], [3.598, 8.824, 22.687], [6.985, 9.564, 13.945], [9.965, 3.37, 12.16], [1.846, 6.056, 20.919], [7.095, 6.383, 22.732], [8.886, 5.041, 17.152], [7.094, 4.942, 21.206], [1.845, 3.529, 20.725], [3.723, 1.256, 15.104], [5.347, 3.525, 20.723], [3.594, 10.191, 21.211], [7.356, 7.437, 18.286], [8.844, 8.776, 20.726], [6.884, 5.765, 17.226], [0.096, 6.383, 22.734], [5.343, 0.805, 20.922], [7.095, 1.134, 22.732], [8.694, 9.895, 16.98], [0.271, 5.803, 17.433], [6.95, 4.65, 18.932], [8.843, 2.28, 22.307], [3.596, 3.574, 22.681], [3.61, 4.601, 19.114], [1.846, 7.528, 22.312], [1.845, 0.806, 20.921], [0.094, 1.134, 22.734], [3.596, 6.381, 22.732], [6.809, 0.563, 15.144], [8.156, 2.366, 16.704], [5.43, 1.864, 17.055], [0.094, 10.193, 21.21], [3.595, 4.942, 21.206], [8.915, 8.83, 18.64], [7.22, 7.635, 14.692], [5.284, 3.17, 18.625], [3.553, 5.923, 17.555], [5.217, 6.991, 17.063], [0.955, 10.439, 12.837], [7.098, 2.088, 18.943], [5.345, 7.528, 22.308], [1.844, 2.279, 22.31], [0.094, 8.824, 22.685], [5.357, 8.491, 18.576], [2.057, 9.929, 16.944], [0.02, 2.306, 18.292], [8.844, 0.803, 20.919], [1.848, 8.705, 18.505], [5.343, 8.777, 20.723], [7.117, 0.664, 17.331], [7.061, 9.899, 19.077], [5.345, 6.054, 20.917], [0.168, 4.754, 19.108], [7.092, 8.825, 22.682], [3.652, 9.9, 19.016], [7.094, 3.576, 22.684], [5.17, 4.458, 17.032], [0.092, 3.576, 22.681], [0.094, 4.944, 21.207], [8.845, 7.528, 22.311], [8.845, 6.055, 20.92], [0.162, 9.869, 19.127], [8.734, 3.271, 18.431], [1.872, 4.508, 17.115], [1.935, 7.058, 17.034], [3.336, 2.082, 18.347], [5.901, 2.79, 14.872], [10.45, 0.992, 15.874], [3.096, 0.936, 12.872], [9.71, 7.511, 15.171], [4.981, 6.475, 13.847]]}, "structure_after_r2SCAN": {"cell_angstrom": [10.5, 10.5, 28.0], "elements": "O O O O O O Si O Si Si Si O O O O O Si Si Si O O O O O O Si Si Si O O O Si O O O O Si O O O O Si O O O O Si Si O O Si Si O O Si O O O O O Si Si Si Si O O O Si O O O Si O O Hf O O Hf Hf Hf O O O Hf O O O O Hf O O O Hf O O Hf O O O O Hf O Hf O O Hf O O O O O O Hf Hf Hf O Hf Hf O O O Hf Hf O Hf O O O Hf O Hf O O O O O O O O Hf Hf O O Hf O O O Ac Tl Ac Tl O", "tags": "01000110010010111010110110011101111010000110111101110000110000011010101022221112112112212212212122211122122221112211111112221112121121212122221111111111", "positions_angstrom": [[2.609, 7.785, 8.301], [9.548, 1.071, 10.719], [5.663, 5.964, 8.518], [4.306, 8.141, 6.353], [8.296, 1.01, 6.19], [7.146, 5.785, 12.506], [7.904, 9.647, 11.238], [8.242, 5.737, 7.513], [5.286, 4.387, 8.452], [9.022, 2.613, 10.988], [10.488, 8.053, 6.467], [6.395, 3.799, 7.442], [5.114, 2.588, 12.467], [2.153, 3.563, 5.733], [5.376, 3.685, 9.92], [1.107, 9.717, 9.638], [0.997, 3.912, 12.037], [8.825, 5.439, 6.027], [1.256, 8.143, 9.164], [3.838, 4.085, 7.79], [5.26, 1.07, 10.412], [1.138, 5.438, 12.602], [0.274, 1.742, 6.023], [9.112, 9.361, 13.9], [4.967, 8.984, 13.192], [6.728, 1.001, 6.52], [0.624, 3.317, 6.267], [4.467, 7.52, 12.686], [7.598, 6.704, 9.902], [9.473, 9.237, 11.249], [6.477, 1.127, 8.148], [5.901, 0.137, 9.254], [1.98, 2.897, 12.73], [7.177, 9.798, 9.812], [7.43, 2.659, 11.172], [6.797, 8.0, 7.537], [0.566, 3.308, 9.338], [1.538, 8.068, 5.949], [9.853, 0.628, 8.217], [2.889, 5.972, 6.278], [6.051, 10.086, 6.096], [1.413, 6.93, 12.066], [1.212, 1.809, 9.559], [4.785, 4.361, 5.373], [7.351, 0.169, 12.34], [1.317, 4.197, 10.436], [5.804, 2.546, 11.026], [0.17, 0.562, 9.6], [9.567, 6.902, 5.729], [9.458, 3.359, 9.619], [6.539, 6.138, 14.017], [6.817, 6.853, 11.312], [9.976, 4.324, 5.697], [4.895, 9.647, 8.417], [7.15, 6.618, 8.33], [6.222, 2.207, 5.536], [0.338, 7.792, 12.909], [1.213, 7.206, 10.477], [7.487, 4.775, 5.264], [0.604, 3.731, 7.821], [3.409, 4.463, 6.256], [5.507, 8.925, 7.099], [6.265, 3.812, 5.822], [10.242, 9.311, 12.712], [2.88, 7.485, 12.467], [0.049, 7.833, 8.119], [5.201, 7.073, 11.268], [2.859, 7.511, 6.717], [7.339, 8.254, 11.937], [9.984, 9.557, 6.118], [6.826, 4.973, 15.076], [9.77, 0.587, 6.61], [8.751, 3.176, 20.666], [1.758, 8.427, 20.672], [7.002, 9.84, 21.151], [3.502, 0.781, 22.68], [10.305, 7.144, 18.366], [3.646, 0.218, 16.949], [1.629, 2.906, 18.615], [5.253, 1.928, 22.254], [3.484, 7.064, 18.875], [5.296, 9.487, 16.984], [3.507, 8.472, 22.631], [6.94, 9.425, 13.89], [9.921, 3.348, 12.141], [1.755, 5.705, 20.863], [7.004, 6.031, 22.675], [8.804, 4.739, 17.086], [7.003, 4.59, 21.149], [1.754, 3.177, 20.668], [3.65, 1.032, 15.08], [5.256, 3.174, 20.667], [3.503, 9.84, 21.154], [7.28, 7.126, 18.228], [8.753, 8.424, 20.669], [6.816, 5.474, 17.185], [0.005, 6.031, 22.677], [5.252, 0.453, 20.865], [7.004, 0.782, 22.675], [8.618, 9.583, 16.914], [0.177, 5.493, 17.376], [6.866, 4.332, 18.884], [8.752, 1.928, 22.25], [3.505, 3.222, 22.625], [3.523, 4.272, 19.053], [1.756, 7.176, 22.255], [1.754, 0.454, 20.864], [0.003, 0.782, 22.678], [3.505, 6.029, 22.676], [6.731, 0.353, 15.14], [8.073, 2.088, 16.661], [5.348, 1.54, 17.057], [0.004, 9.841, 21.153], [3.504, 4.59, 21.149], [8.83, 8.515, 18.586], [7.172, 7.503, 14.62], [5.199, 2.858, 18.577], [3.459, 5.617, 17.507], [5.13, 6.681, 17.028], [0.913, 10.363, 12.77], [7.036, 1.77, 18.908], [5.254, 7.177, 22.251], [1.754, 1.927, 22.253], [0.003, 8.473, 22.628], [5.261, 8.189, 18.508], [1.977, 9.608, 16.878], [-0.07, 1.983, 18.255], [8.753, 0.452, 20.863], [1.759, 8.392, 18.438], [5.252, 8.425, 20.666], [7.037, 0.362, 17.288], [6.974, 9.575, 19.019], [5.254, 5.702, 20.86], [0.071, 4.43, 19.048], [7.001, 8.473, 22.625], [3.57, 9.571, 18.956], [7.004, 3.224, 22.627], [5.108, 4.144, 16.971], [0.001, 3.224, 22.624], [0.003, 4.592, 21.15], [8.754, 7.177, 22.254], [8.754, 5.704, 20.863], [0.074, 9.541, 19.067], [8.651, 2.97, 18.388], [1.775, 4.197, 17.056], [1.838, 6.748, 16.993], [3.227, 1.765, 18.276], [5.818, 2.601, 14.912], [10.358, 0.802, 15.828], [3.065, 0.835, 12.799], [9.657, 7.477, 15.215], [4.933, 6.379, 13.77]]}, "run_times": ["melt and quench of 2 cells with the learned potential PET-MAD, 64 runs (152 atoms): 2,760 to 8,044 s each on 4 vCPUs (AMD EPYC).", "r²SCAN relaxation, 127 runs (152 atoms): 263 to 1,882 s each on 16 vCPUs (AMD EPYC, Intel Xeon).", "HSE06 single point, 4 runs (152 atoms): 665 to 1,235 s each on 16 vCPUs (AMD EPYC, Intel Xeon)."]}